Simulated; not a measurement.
{"formula": "AgNiCo4S8", "space_group": "F-43m", "property": "electric field gradients and quadrupole couplings", "method": {"name": "r²SCAN", "program": "dft", "known_error": "In our tests on 74 crystals, none a known magnet or with a U, 83 quadrupole couplings lay typically 10% from the measured ones, but small ones can be far off, and in four salts with nearly degenerate d orbitals Fe's Mössbauer splittings were mostly 1.6 to 3 times too large."}, "notes": ["The gradients are for atoms at rest. Vzz is the tensor's principal value of largest size. A coupling is the size of eQVzz/h, for the isotope's tabulated quadrupole moment Q (Stone, IAEA, INDC(NDS)-0833, 2021). A site's number counts its element's sites in the structure's order.", "The remaining notes are on the crystal's structure and ground state.", "Without a U, r²SCAN can turn an insulating sulfide or selenide with moments into a metal, as r²SCAN did GaV₄S₈ in our tests, though most such metals had no gap in HSE06 either.", "r²SCAN can give a metal moments that are too large, or that the real one lacks, and can choose the wrong order."], "caution": "Some of these results are doubtful; see the notes after them.", "structure": {"cell": {"a": 9.554}, "sites": [["Ag", "4a", 0, 0, 0], ["Ni", "4c", 0.25, 0.25, 0.25], ["Co", "16e", 0.6261, 0.6261, 0.6261], ["S", "16e", 0.3856, 0.3856, 0.3856], ["S", "16e", 0.8567, 0.8567, 0.8567]], "relaxed_in": "r²SCAN", "starting_structure": "a calculated one, made by putting other elements into a structure from the Materials Project or the Crystallography Open Database and relaxing it with the learned potential PET-OMat"}, "values": {"sites": {"Ag": {"Vzz_1e21_V_per_m2": null}, "Ni": {"Vzz_1e21_V_per_m2": null}, "Co": {"Vzz_1e21_V_per_m2": -1.56, "asymmetry": 0.01, "Vzz_axis": "along ⟨111⟩", "isotope": "59Co", "quadrupole_coupling_size_MHz": 15.9, "highest_NQR_line_MHz": 3.4}, "S1": {"Vzz_1e21_V_per_m2": 2.12, "asymmetry": 0.0, "isotope": "33S", "quadrupole_coupling_size_MHz": 3.56, "highest_NQR_line_MHz": 1.78}, "S2": {"Vzz_1e21_V_per_m2": 0.61, "asymmetry": 0.0, "isotope": "33S", "quadrupole_coupling_size_MHz": 1.02, "highest_NQR_line_MHz": 0.511}}}, "ground_state": {"method": "r²SCAN", "program": "dft", "energy_above_hull_meV_per_atom": 29, "magnetic_order": "antiferromagnetic"}, "notes_on_the_results": {"notes": ["In 10²¹ V/m², Vzz comes out as −0.07 (asymmetry 0.00) at Ag and +0.56 (asymmetry 0.00) at Ni. That isn't given as a value, since it changes much with the k-points.", "At Co, a coarser mesh of k-points changes the gradient by 7%.", "Among the atoms of Co, Vzz lies along 4 different directions.", "By Löwdin's projections, Co's d orbitals hold 7.76 electrons, and dxy + dx²−y² − (dxz + dyz)/2 − dz² is 0.00, with z along the axis of Vzz. These counts move charge from anions to cations, so they compare only between sites with like neighbours, and to about 0.03 electron. A positive imbalance makes Vzz more positive, but uneven p orbitals, which aren't counted, often outweigh it.", "At S1 and S2, a coarser mesh of k-points may change the gradient by up to a quarter, or by 0.04 × 10²¹ V/m² where it is small.", "The gradients are those of the magnetic state, whose order, uneven filling of the orbitals or slight distortion can give a site a gradient or an asymmetry that the structure's symmetry forbids. Where it makes a site's atoms differ, the largest is given. Vzz runs from −1.56 to −1.38 at Co, from +2.04 to +2.12 at S1 and from +0.48 to +0.61 at S2. An NQR line leaves out the hyperfine field of that order, which would split it."]}, "run_times": {"this_property": ["r²SCAN single point with electric field gradients, 2 runs (28 atoms, spin-polarised): 94 s (108 k-points) and 2.4 min (256 k-points) on 16 vCPUs (AMD EPYC).", "r²SCAN single point (28 atoms, 256 k-points, spin-polarised): 4.9 min on 16 vCPUs (AMD EPYC).", "Together these used 2.4 vCPU-hours."]}}